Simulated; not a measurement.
{"formula": "Ti4SnS8", "space_group": "R-3m", "property": "orbital make-up of the electronic states", "method": {"name": "r²SCAN, with Löwdin's projections of the states", "program": "our DFT code", "known_error": "In our tests on 61 crystals, our DFT code and VASP agreed within 0.05 eV on a centre and 1 point on a share nine times in ten, but another choice of orbitals often changes a share by 10 to 60% of itself, and typically moves a centre by 0.1 eV, or by 0.3 for an early metal's d and 0.7 for a metal's p."}, "notes": ["Our DFT code projects the states on free atoms' orbitals, made orthogonal by Löwdin's method, and our own script averages over energy, so counts and shares are approximate.", "A shell's centre is the mean energy of the middle 80% of its filled states, over all its element's atoms, and its marks are the means around their 10% and 90% points. Its count includes its share of the bonds, so a formally empty shell has one too.", "Energies are from the Fermi level, and states are counted down to −17 eV. A shell may have gaps between its marks, so its centre is a mean and needn't be a level. Weight in a distant band can pull a mark far out, and the centre too.", "Densities of states are of both spins, and are converged to about 5%, except beside narrow peaks and in dips. Those at the Fermi level are averaged over about 0.1 eV, so beside a steep edge they take in its tail.", "The rest of the states lies in shells that aren't named, such as most elements' outer s, or in no orbital, as between the atoms. Most metals' empty p shells aren't projected on, so their neighbours' counts and shares take in part of that weight.", "These states are calculated without spin–orbit coupling, which would split Sn 5p.", "The remaining notes are on the crystal's structure and ground state.", "Without a U, r²SCAN can turn an insulating sulfide or selenide with moments into a metal, as r²SCAN did GaV₄S₈ in our tests, though most such metals had no gap in HSE06 either."], "caution": "The crystal's structure or ground state is in some doubt; see the notes after the results.", "values": {"filled_shells": {"Ti 3d": {"electrons_per_atom": 2.7, "centre_eV": -3.49, "lower_mark_eV": null, "upper_mark_eV": -0.5}, "Sn 5s": {"electrons_per_atom": 1.8, "centre_eV": -6.3, "lower_mark_eV": -10.7, "upper_mark_eV": -1.6}, "Sn 5p": {"electrons_per_atom": 1.5, "centre_eV": null, "lower_mark_eV": null, "upper_mark_eV": -3.5}, "S 3p": {"electrons_per_atom": 4.6, "centre_eV": -3.84, "lower_mark_eV": -5.7, "upper_mark_eV": -2.1}}, "states_at_the_fermi_level_per_eV_per_atom": 0.47, "mean_states_per_eV_per_atom_in_ranges_from_the_fermi_level": {"−1.5 to 0 eV": 0.17, "−0.3 to 0 eV": 0.36, "0 to 0.3 eV": 0.73, "0 to 1.5 eV": 1.0}, "shares_at_the_fermi_level_percent": {"Ti 3d": 80, "S 3p": 13, "Sn 5p": 2, "Sn 5s": 1, "the rest": 5}, "states_at_the_fermi_level_per_eV_per_atom_of_its_element": {"Ti 3d": 1.21, "Sn 5s": 0.051, "Sn 5p": 0.1, "S 3p": 0.1}}, "structure": {"cell": {"a": 6.872, "c": 20.342}, "sites": [["Ti", "3a", 0, 0, 0], ["Ti", "9e", 0.5, 0, 0], ["Sn", "3b", 0, 0, 0.5], ["S", "6c", 0, 0, 0.2645], ["S", "18h", 0.1664, 0.8336, 0.0709]], "relaxed_in": "r²SCAN", "starting_structure": "a calculated one from the Alexandria database"}, "ground_state": {"method": "r²SCAN", "program": "our DFT code", "energy_above_hull_meV_per_atom": 15, "magnetic_order": "ferromagnetic", "kind_of_order_is_decided_in_this_method": false}, "notes_on_the_results": {"notes": ["Part of Sn 5p lies far down, among the s bands, which pull its lower mark down to −13.9 eV, and can pull its centre too, which comes out at −6.79 eV, so neither is given as a value.", "Part of Ti 3d lies far down, among the s bands, which pull its lower mark down to −8.3 eV, so that isn't given as a value.", "Within 1.5 eV of the Fermi level the density of states, per eV and atom and averaged over about 0.1 eV, is highest (1.46) at +1.40 eV. Within 1.5 eV of the Fermi level it is lowest (0.015) at −0.75 eV.", "The remaining notes are on the crystal's structure and ground state.", "The magnetic order is undecided, since the lowest states are too close to rank with confidence. DFT often gives a metal weak moments that the real one lacks, so this one's may not be real."]}, "run_times": {"this_property": ["Our DFT code, r²SCAN single point with density of states, 2 runs (13 atoms, 12×12×12 k-mesh for the density of states, spin-polarised): 54 s (6×6×6 k-mesh) and 1.9 min (10×10×10 k-mesh) on 16 vCPUs (AMD EPYC)."]}}